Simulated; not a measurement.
{"series": "Adatoms on monolayer ZrS₂", "what_changes": "what is put in", "about": "These values are gathered from the members' own records, and the series may have further members that aren't given here. A pair of members is compared in the methods that have both. The methods disagree on it if two put it in opposite orders, each by more than any stated margin, and it's otherwise too close to tell if one is within that margin. Signs are counted likewise. A percentage is null where the mean size is within the margin. Agreement between methods doesn't show that they're right.", "quantities": [{"quantity": "the neutral defect's formation energy, with every element from its own phase, in eV", "methods_and_checks": ["Plane-wave DFT, of single defects or pairs in free-standing monolayers, in cells of 72 to 252 sites at Γ, with no spin–orbit coupling. Each charge's lowest shape and spin was searched for, and charged cells are corrected to a lone defect. HSE06, r²SCAN+rVV10 and rev-vdW-DF2 are relaxed on their own lattices. The screened hybrid, whose exact exchange follows the sheet's screening, is a single point on HSE06's structure. X_Y is X on a site of Y, v a vacancy, ad an adatom and i an interstitial. The levels missed their lab check, by about 15% of the gap against 12 that were measured on substrates, and ordered those no better than chance. HSE06's type of doping was right in 24 of 26 cases. No formation energy was checked against a measurement."], "members": [{"member": "H_ad", "note": "A carrier spreads over the cell, so this value depends on the cell's size. In r²SCAN+rVV10 it moves by +0.09 eV from Γ to the zone's boundary.", "HSE06": 0.88, "r²SCAN+rVV10": 0.75, "rev-vdW-DF2": 0.63}, {"member": "Li_ad", "note": "A carrier spreads over the cell, so this value depends on the cell's size. In r²SCAN+rVV10 it moves by +0.05 eV from Γ to the zone's boundary.", "HSE06": -1.27, "r²SCAN+rVV10": -1.48, "rev-vdW-DF2": -1.52}, {"member": "C_ad", "note": "At the charge 0 the same atoms were 1.2 eV lower as another defect, in HSE06, which isn't counted.", "HSE06": 5.04, "r²SCAN+rVV10": 4.93}, {"member": "N_ad", "note": "At the charge 0 the same atoms were 1.4 eV lower as another defect, in HSE06, which isn't counted.", "HSE06": 3.2, "r²SCAN+rVV10": 2.93, "rev-vdW-DF2": 2.83}, {"member": "O_ad", "note": "At the charge 0 the same atoms were 1.3 eV lower as another defect, in HSE06, which isn't counted.", "HSE06": -0.42, "r²SCAN+rVV10": -0.58, "rev-vdW-DF2": -0.7}, {"member": "F_ad", "note": "A carrier spreads over the cell, so this value depends on the cell's size. In r²SCAN+rVV10 it moves by +0.20 eV from Γ to the zone's boundary.", "HSE06": -1.24, "r²SCAN+rVV10": -1.7, "rev-vdW-DF2": -1.87}, {"member": "Na_ad", "note": "A carrier spreads over the cell, so this value depends on the cell's size. In r²SCAN+rVV10 it moves by +0.06 eV from Γ to the zone's boundary.", "HSE06": -1.25, "r²SCAN+rVV10": -1.54, "rev-vdW-DF2": -1.51}, {"member": "Al_ad", "note": "A carrier spreads over the cell, so this value depends on the cell's size. In r²SCAN+rVV10 it moves by +0.07 eV from Γ to the zone's boundary.", "HSE06": 1.08, "r²SCAN+rVV10": 1.03, "rev-vdW-DF2": 0.53}, {"member": "Si_ad", "note": "The defect overlaps its images, so this value depends on the cell's size. In r²SCAN+rVV10 it moves by +0.14 eV from Γ to the zone's boundary. In r²SCAN+rVV10 and rev-vdW-DF2 a carrier spreads over the cell, unlike in HSE06.", "HSE06": 2.15, "r²SCAN+rVV10": 1.93, "rev-vdW-DF2": 1.39}, {"member": "S_ad", "HSE06": 0.68, "r²SCAN+rVV10": 0.72, "rev-vdW-DF2": 0.6}, {"member": "Cl_ad", "note": "In rev-vdW-DF2 a carrier spreads over the cell, unlike in HSE06.", "HSE06": 0.67, "r²SCAN+rVV10": 0.38, "rev-vdW-DF2": 0.19}, {"member": "K_ad", "note": "A carrier spreads over the cell, so this value depends on the cell's size. In r²SCAN+rVV10 it moves by +0.06 eV from Γ to the zone's boundary.", "HSE06": -1.82, "r²SCAN+rVV10": -2.17, "rev-vdW-DF2": -2.1}, {"member": "Ti_ad", "HSE06": 0.1, "r²SCAN+rVV10": 0.18, "rev-vdW-DF2": 0.12}, {"member": "Cr_ad", "note": "Its reservoir is a metal that HSE06 suits poorly.", "HSE06": 0.65, "r²SCAN+rVV10": 0.95, "rev-vdW-DF2": 1.28}, {"member": "Co_ad", "note": "Its reservoir is a metal that HSE06 suits poorly. A carrier spreads over the cell, so this value depends on the cell's size. In r²SCAN+rVV10 it moves by +0.01 eV from Γ to the zone's boundary. At the charge 0, r²SCAN+rVV10 has another shape or spin than HSE06, and rev-vdW-DF2 starts from that. At the charge 0 the same atoms were 0.1 eV lower as another defect, in r²SCAN+rVV10, which isn't counted.", "HSE06": 0.53, "r²SCAN+rVV10": 1.0, "rev-vdW-DF2": 0.86}, {"member": "Ni_ad", "note": "Its reservoir is a metal that HSE06 suits poorly.", "HSE06": 0.2, "r²SCAN+rVV10": 0.34, "rev-vdW-DF2": 0.15}, {"member": "Cu_ad", "note": "A carrier spreads over the cell, so this value depends on the cell's size. In r²SCAN+rVV10 it moves by +0.07 eV from Γ to the zone's boundary.", "HSE06": 0.75, "r²SCAN+rVV10": 0.85, "rev-vdW-DF2": 0.68}, {"member": "Se_ad", "note": "In HSE06 the neutral adatom has moved one of the sheet's atoms 1.3 Å off its site, so this isn't a plain adatom's value.", "HSE06": 0.88, "r²SCAN+rVV10": 0.98, "rev-vdW-DF2": 0.89}, {"member": "Zr_ad", "HSE06": 0.4, "r²SCAN+rVV10": 0.38, "rev-vdW-DF2": 0.2}, {"member": "Mo_ad", "HSE06": 2.14, "r²SCAN+rVV10": 2.34, "rev-vdW-DF2": 2.08}, {"member": "Pd_ad", "note": "Its reservoir is a metal that HSE06 suits poorly.", "HSE06": -0.02, "r²SCAN+rVV10": 0.47, "rev-vdW-DF2": 0.35}, {"member": "Ag_ad", "note": "A carrier spreads over the cell, so this value depends on the cell's size. In r²SCAN+rVV10 it moves by +0.06 eV from Γ to the zone's boundary. At the charge 0, r²SCAN+rVV10 has another shape or spin than HSE06, and rev-vdW-DF2 starts from that.", "HSE06": 1.2, "r²SCAN+rVV10": 1.4, "rev-vdW-DF2": 1.22}, {"member": "In_ad", "note": "A carrier spreads over the cell, so this value depends on the cell's size. In r²SCAN+rVV10 it moves by +0.07 eV from Γ to the zone's boundary.", "HSE06": 0.22, "r²SCAN+rVV10": 0.13, "rev-vdW-DF2": -0.14}, {"member": "Sn_ad", "note": "The defect overlaps its images, so this value depends on the cell's size. In r²SCAN+rVV10 it moves by +0.14 eV from Γ to the zone's boundary. In r²SCAN+rVV10 and rev-vdW-DF2 a carrier spreads over the cell, unlike in HSE06.", "HSE06": 1.2, "r²SCAN+rVV10": 0.92, "rev-vdW-DF2": 0.47}, {"member": "Sb_ad", "HSE06": 1.93, "r²SCAN+rVV10": 1.95, "rev-vdW-DF2": 1.79}, {"member": "Hf_ad", "note": "The defect overlaps its images, so this value depends on the cell's size. In r²SCAN+rVV10 it moves by +0.12 eV from Γ to the zone's boundary.", "HSE06": 1.04, "r²SCAN+rVV10": 1.01, "rev-vdW-DF2": 0.72}, {"member": "Pt_ad", "note": "Its reservoir is a metal that HSE06 suits poorly.", "HSE06": 0.67, "r²SCAN+rVV10": 1.13, "rev-vdW-DF2": 0.95}, {"member": "Au_ad", "note": "A carrier spreads over the cell, so this value depends on the cell's size. In r²SCAN+rVV10 it moves by +0.11 eV from Γ to the zone's boundary.", "HSE06": 1.98, "r²SCAN+rVV10": 2.08, "rev-vdW-DF2": 1.75}, {"member": "Bi_ad", "HSE06": 1.87, "r²SCAN+rVV10": 1.87, "rev-vdW-DF2": 1.72}], "agreement": {"margin": 0.1, "all methods": {"on_each_member's_sign": {"agree": 26, "disagree": 1, "too_close_to_tell": 2}, "on_each_pair's_order": {"agree": 334, "disagree": 36, "too_close_to_tell": 36}}, "r²SCAN+rVV10 against HSE06": {"on_each_member's_sign": {"agree": 27, "disagree": 0, "too_close_to_tell": 2}, "on_each_pair's_order": {"agree": 346, "disagree": 14, "too_close_to_tell": 46}, "mean_difference": -0.00897, "mean_absolute_difference_as_percent_of_the_mean_size": 16.0, "mean_absolute_difference_in_changes_between_members_as_percent_of_their_mean_size": 18.7}, "rev-vdW-DF2 against HSE06": {"on_each_member's_sign": {"agree": 25, "disagree": 1, "too_close_to_tell": 2}, "on_each_pair's_order": {"agree": 307, "disagree": 33, "too_close_to_tell": 38}, "mean_difference": -0.173, "mean_absolute_difference_as_percent_of_the_mean_size": 26.8, "mean_absolute_difference_in_changes_between_members_as_percent_of_their_mean_size": 27.7}}}, {"quantity": "the (+1/0) level, in eV above the middle of each method's own gap", "methods_and_checks": ["Plane-wave DFT, of single defects or pairs in free-standing monolayers, in cells of 72 to 252 sites at Γ, with no spin–orbit coupling. Each charge's lowest shape and spin was searched for, and charged cells are corrected to a lone defect. HSE06, r²SCAN+rVV10 and rev-vdW-DF2 are relaxed on their own lattices. The screened hybrid, whose exact exchange follows the sheet's screening, is a single point on HSE06's structure. X_Y is X on a site of Y, v a vacancy, ad an adatom and i an interstitial. The levels missed their lab check, by about 15% of the gap against 12 that were measured on substrates, and ordered those no better than chance. HSE06's type of doping was right in 24 of 26 cases. No formation energy was checked against a measurement."], "members": [{"member": "H_ad", "note": "HSE06's gap is 2.05 eV. A carrier spreads over the cell, so this is a shallow, band-like level whose depth is mostly set by the cell's size, above all in the screened hybrid. In r²SCAN+rVV10 it moves by +0.07 eV from Γ to the zone's boundary.", "HSE06": 0.76, "screened hybrid": 0.75, "r²SCAN+rVV10": 0.54, "rev-vdW-DF2": 0.35}, {"member": "Li_ad", "note": "HSE06's gap is 2.05 eV. A carrier spreads over the cell, so this is a shallow, band-like level whose depth is mostly set by the cell's size, above all in the screened hybrid. In r²SCAN+rVV10 it moves by +0.04 eV from Γ to the zone's boundary.", "HSE06": 0.79, "screened hybrid": 0.78, "r²SCAN+rVV10": 0.57, "rev-vdW-DF2": 0.38}, {"member": "C_ad", "note": "Its atoms didn't stay as named."}, {"member": "N_ad", "note": "HSE06's gap is 2.05 eV. At the charge +1 the same atoms were 1.1 eV lower as another defect, in HSE06, which isn't counted. At the charge 0 the same atoms were 1.4 eV lower as another defect, in HSE06, which isn't counted.", "HSE06": -0.14, "screened hybrid": -0.31, "r²SCAN+rVV10": -0.32, "rev-vdW-DF2": -0.2}, {"member": "O_ad", "note": "HSE06's gap is 2.05 eV. At the charge +1 the same atoms were 0.2 eV lower as another defect, in r²SCAN+rVV10's rough search, which isn't counted. At the charge 0 the same atoms were 1.3 eV lower as another defect, in HSE06, which isn't counted.", "HSE06": -0.81, "screened hybrid": -0.83, "r²SCAN+rVV10": -0.79}, {"member": "F_ad", "note": "HSE06's gap is 2.05 eV. A carrier spreads over the cell at one of the two charges, so this value depends on the cell's size. In r²SCAN+rVV10 it moves by +0.18 eV from Γ to the zone's boundary. At the charge +1 the same atoms were 1.3 eV lower as another defect, in r²SCAN+rVV10's rough search, which isn't counted. In HSE06 the charge 0 is never the lowest (negative U).", "HSE06": -0.36, "screened hybrid": -0.55, "r²SCAN+rVV10": -0.81, "rev-vdW-DF2": -0.98}, {"member": "Na_ad", "note": "HSE06's gap is 2.05 eV. A carrier spreads over the cell, so this is a shallow, band-like level whose depth is mostly set by the cell's size, above all in the screened hybrid. In r²SCAN+rVV10 it moves by +0.05 eV from Γ to the zone's boundary.", "HSE06": 0.79, "screened hybrid": 0.79, "r²SCAN+rVV10": 0.57, "rev-vdW-DF2": 0.38}, {"member": "Al_ad", "note": "HSE06's gap is 2.05 eV. A carrier spreads over the cell, so this is a shallow, band-like level whose depth is mostly set by the cell's size, above all in the screened hybrid. In r²SCAN+rVV10 it moves by +0.05 eV from Γ to the zone's boundary.", "HSE06": 0.77, "screened hybrid": 0.76, "r²SCAN+rVV10": 0.55, "rev-vdW-DF2": 0.37}, {"member": "Si_ad", "note": "HSE06's gap is 2.05 eV. A carrier spreads over the cell at one of the two charges, so this value depends on the cell's size. In r²SCAN+rVV10 it moves by +0.05 eV from Γ to the zone's boundary.", "HSE06": 0.74, "screened hybrid": 0.73, "r²SCAN+rVV10": 0.53, "rev-vdW-DF2": 0.35}, {"member": "S_ad", "note": "HSE06's gap is 2.05 eV. In HSE06 the perfect sheet's own level for trapped holes is deeper than this one or within 0.2 eV of it, so in this step the defect holds them little better, if at all. In HSE06 the charge +1 is never the lowest (negative U).", "HSE06": -0.9, "screened hybrid": -0.89, "r²SCAN+rVV10": -0.86, "rev-vdW-DF2": -0.84}, {"member": "Cl_ad", "note": "HSE06's gap is 2.05 eV. In rev-vdW-DF2 a carrier spreads over the cell, unlike in HSE06. In HSE06 the charge 0 is never the lowest (negative U).", "HSE06": 0.37, "screened hybrid": 0.23, "r²SCAN+rVV10": 0.17, "rev-vdW-DF2": -0.01}, {"member": "K_ad", "note": "HSE06's gap is 2.05 eV. A carrier spreads over the cell, so this is a shallow, band-like level whose depth is mostly set by the cell's size, above all in the screened hybrid. In r²SCAN+rVV10 it moves by +0.06 eV from Γ to the zone's boundary.", "HSE06": 0.79, "screened hybrid": 0.78, "r²SCAN+rVV10": 0.57, "rev-vdW-DF2": 0.38}, {"member": "Ti_ad", "note": "HSE06's gap is 2.05 eV.", "HSE06": 0.62, "screened hybrid": 0.59, "r²SCAN+rVV10": 0.47, "rev-vdW-DF2": 0.24}, {"member": "Cr_ad", "note": "HSE06's gap is 2.05 eV.", "HSE06": 0.71, "screened hybrid": 0.66, "r²SCAN+rVV10": 0.51, "rev-vdW-DF2": 0.29}, {"member": "Co_ad", "note": "HSE06's gap is 2.05 eV. A carrier spreads over the cell, so this is a shallow, band-like level whose depth is mostly set by the cell's size, above all in the screened hybrid. In r²SCAN+rVV10 it moves by -0.01 eV from Γ to the zone's boundary. At the charge 0, r²SCAN+rVV10 has another shape or spin than HSE06, and rev-vdW-DF2 starts from that. At the charge 0 the same atoms were 0.1 eV lower as another defect, in r²SCAN+rVV10, which isn't counted.", "HSE06": 0.76, "screened hybrid": 0.75, "r²SCAN+rVV10": 0.52, "rev-vdW-DF2": 0.05}, {"member": "Ni_ad", "note": "HSE06's gap is 2.05 eV.", "HSE06": 0.3, "screened hybrid": -0.02, "r²SCAN+rVV10": -0.28, "rev-vdW-DF2": -0.47}, {"member": "Cu_ad", "note": "HSE06's gap is 2.05 eV. A carrier spreads over the cell, so this is a shallow, band-like level whose depth is mostly set by the cell's size, above all in the screened hybrid. In r²SCAN+rVV10 it moves by +0.06 eV from Γ to the zone's boundary.", "HSE06": 0.76, "screened hybrid": 0.75, "r²SCAN+rVV10": 0.54, "rev-vdW-DF2": 0.35}, {"member": "Se_ad", "note": "HSE06's gap is 2.05 eV. In HSE06 the neutral adatom has moved one of the sheet's atoms 1.3 Å off its site, so this level may join two forms. In HSE06 the charge +1 is never the lowest (negative U).", "HSE06": -0.62, "screened hybrid": -0.62, "r²SCAN+rVV10": -0.66, "rev-vdW-DF2": -0.76}, {"member": "Zr_ad", "note": "HSE06's gap is 2.05 eV.", "HSE06": 0.39, "screened hybrid": 0.39, "r²SCAN+rVV10": 0.33, "rev-vdW-DF2": 0.12}, {"member": "Mo_ad", "note": "HSE06's gap is 2.05 eV.", "HSE06": -0.09, "screened hybrid": -0.11, "r²SCAN+rVV10": -0.15, "rev-vdW-DF2": -0.28}, {"member": "Pd_ad", "note": "HSE06's gap is 2.05 eV.", "HSE06": -0.77, "screened hybrid": -0.8, "r²SCAN+rVV10": -0.72}, {"member": "Ag_ad", "note": "HSE06's gap is 2.05 eV. A carrier spreads over the cell, so this is a shallow, band-like level whose depth is mostly set by the cell's size, above all in the screened hybrid. In r²SCAN+rVV10 it moves by +0.05 eV from Γ to the zone's boundary. At the charge +1, r²SCAN+rVV10 has another shape or spin than HSE06, and rev-vdW-DF2 starts from that. At the charge 0, r²SCAN+rVV10 has another shape or spin than HSE06, and rev-vdW-DF2 starts from that.", "HSE06": 0.79, "screened hybrid": 0.78, "r²SCAN+rVV10": 0.56, "rev-vdW-DF2": 0.37}, {"member": "In_ad", "note": "HSE06's gap is 2.05 eV. A carrier spreads over the cell, so this is a shallow, band-like level whose depth is mostly set by the cell's size, above all in the screened hybrid. In r²SCAN+rVV10 it moves by +0.06 eV from Γ to the zone's boundary.", "HSE06": 0.77, "screened hybrid": 0.76, "r²SCAN+rVV10": 0.56, "rev-vdW-DF2": 0.37}, {"member": "Sn_ad", "note": "HSE06's gap is 2.05 eV. A carrier spreads over the cell at one of the two charges, so this value depends on the cell's size. In r²SCAN+rVV10 it moves by +0.08 eV from Γ to the zone's boundary.", "HSE06": 0.73, "screened hybrid": 0.71, "r²SCAN+rVV10": 0.53, "rev-vdW-DF2": 0.34}, {"member": "Sb_ad", "note": "HSE06's gap is 2.05 eV.", "HSE06": 0.56, "screened hybrid": 0.47, "r²SCAN+rVV10": 0.46, "rev-vdW-DF2": 0.45}, {"member": "Hf_ad", "note": "HSE06's gap is 2.05 eV.", "HSE06": 0.37, "screened hybrid": 0.35, "r²SCAN+rVV10": 0.32, "rev-vdW-DF2": 0.13}, {"member": "Pt_ad", "note": "HSE06's gap is 2.05 eV. In HSE06 the charge +1 is never the lowest (negative U).", "HSE06": -0.68, "screened hybrid": -0.68, "r²SCAN+rVV10": -0.62, "rev-vdW-DF2": -0.57}, {"member": "Au_ad", "note": "HSE06's gap is 2.05 eV. A carrier spreads over the cell, so this is a shallow, band-like level whose depth is mostly set by the cell's size, above all in the screened hybrid. In r²SCAN+rVV10 it moves by +0.07 eV from Γ to the zone's boundary.", "HSE06": 0.77, "screened hybrid": 0.76, "r²SCAN+rVV10": 0.55, "rev-vdW-DF2": 0.36}, {"member": "Bi_ad", "note": "HSE06's gap is 2.05 eV. At the charge +1, r²SCAN+rVV10 has another shape or spin than HSE06, and rev-vdW-DF2 starts from that.", "HSE06": 0.53, "screened hybrid": 0.44, "r²SCAN+rVV10": 0.45, "rev-vdW-DF2": 0.14}], "agreement": {"margin": 0.1, "all methods": {"on_each_member's_sign": {"agree": 24, "disagree": 1, "too_close_to_tell": 3}, "on_each_pair's_order": {"agree": 235, "disagree": 10, "too_close_to_tell": 133}}, "screened hybrid against HSE06": {"on_each_member's_sign": {"agree": 26, "disagree": 0, "too_close_to_tell": 2}, "on_each_pair's_order": {"agree": 279, "disagree": 0, "too_close_to_tell": 99}, "mean_difference": -0.0457, "mean_absolute_difference_as_percent_of_the_mean_size": 7.5, "mean_absolute_difference_in_changes_between_members_as_percent_of_their_mean_size": 10.5}, "r²SCAN+rVV10 against HSE06": {"on_each_member's_sign": {"agree": 26, "disagree": 1, "too_close_to_tell": 1}, "on_each_pair's_order": {"agree": 247, "disagree": 3, "too_close_to_tell": 128}, "mean_difference": -0.165, "mean_absolute_difference_as_percent_of_the_mean_size": 28.4, "mean_absolute_difference_in_changes_between_members_as_percent_of_their_mean_size": 23.5}, "rev-vdW-DF2 against HSE06": {"on_each_member's_sign": {"agree": 22, "disagree": 1, "too_close_to_tell": 3}, "on_each_pair's_order": {"agree": 207, "disagree": 9, "too_close_to_tell": 109}, "mean_difference": -0.345, "mean_absolute_difference_as_percent_of_the_mean_size": 58.7, "mean_absolute_difference_in_changes_between_members_as_percent_of_their_mean_size": 40.1}}}, {"quantity": "the (0/-1) level, in eV above the middle of each method's own gap", "methods_and_checks": ["Plane-wave DFT, of single defects or pairs in free-standing monolayers, in cells of 72 to 252 sites at Γ, with no spin–orbit coupling. Each charge's lowest shape and spin was searched for, and charged cells are corrected to a lone defect. HSE06, r²SCAN+rVV10 and rev-vdW-DF2 are relaxed on their own lattices. The screened hybrid, whose exact exchange follows the sheet's screening, is a single point on HSE06's structure. X_Y is X on a site of Y, v a vacancy, ad an adatom and i an interstitial. The levels missed their lab check, by about 15% of the gap against 12 that were measured on substrates, and ordered those no better than chance. HSE06's type of doping was right in 24 of 26 cases. No formation energy was checked against a measurement."], "members": [{"member": "H_ad", "note": "HSE06's gap is 2.05 eV. A carrier spreads over the cell at one of the two charges, so this value depends on the cell's size. In r²SCAN+rVV10 it moves by -0.06 eV from Γ to the zone's boundary. At the charge -1 the carrier is lower when spread over the cell in HSE06 and r²SCAN+rVV10, where a higher state that holds it is counted. At the charge -1 the same atoms were 0.3 eV lower as another defect, in r²SCAN+rVV10's rough search, which isn't counted.", "HSE06": 1.15, "screened hybrid": 1.05, "r²SCAN+rVV10": 1.18, "rev-vdW-DF2": 1.13}, {"member": "Li_ad", "note": "No such level was found in or near the gap."}, {"member": "C_ad", "note": "HSE06's gap is 2.05 eV. At the charge -1 the carrier is lower when spread over the cell in HSE06 and r²SCAN+rVV10, where a higher state that holds it is counted. At the charge 0 the same atoms were 1.2 eV lower as another defect, in HSE06, which isn't counted. At the charge -1 the same atoms were 2.5 eV lower as another defect, in HSE06, which isn't counted.", "HSE06": 1.22, "screened hybrid": 1.06, "r²SCAN+rVV10": 1.01}, {"member": "N_ad", "note": "HSE06's gap is 2.05 eV. At the charge 0 the same atoms were 1.4 eV lower as another defect, in HSE06, which isn't counted. At the charge -1 the same atoms were 2.4 eV lower as another defect, in HSE06, which isn't counted.", "HSE06": 0.52, "screened hybrid": 0.5, "r²SCAN+rVV10": 0.44, "rev-vdW-DF2": 0.29}, {"member": "O_ad", "note": "HSE06's gap is 2.05 eV. At the charge 0 the same atoms were 1.3 eV lower as another defect, in HSE06, which isn't counted. At the charge -1 the same atoms were 0.2 eV lower as another defect, in r²SCAN+rVV10's rough search, which isn't counted. In HSE06 the charge -1 is never the lowest (negative U).", "HSE06": 1.13, "screened hybrid": 1.09}, {"member": "F_ad", "note": "HSE06's gap is 2.05 eV. A carrier spreads over the cell, so this is a shallow, band-like level whose depth is mostly set by the cell's size, above all in the screened hybrid. In r²SCAN+rVV10 it moves by -0.16 eV from Γ to the zone's boundary. In HSE06 the charge 0 is never the lowest (negative U).", "HSE06": -0.79, "screened hybrid": -0.8, "r²SCAN+rVV10": -0.57, "rev-vdW-DF2": -0.37}, {"member": "Na_ad", "note": "No such level was found in or near the gap."}, {"member": "Al_ad", "note": "No such level was found in or near the gap."}, {"member": "Si_ad", "note": "HSE06's gap is 2.05 eV. The defect overlaps its images, so this value depends on the cell's size.", "HSE06": 1.06, "screened hybrid": 1.04}, {"member": "S_ad", "note": "HSE06's gap is 2.05 eV. In HSE06 the charge -1 is never the lowest (negative U).", "HSE06": 1.09, "screened hybrid": 1.06}, {"member": "Cl_ad", "note": "HSE06's gap is 2.05 eV. In rev-vdW-DF2 a carrier spreads over the cell, unlike in HSE06. In HSE06 the charge 0 is never the lowest (negative U).", "HSE06": -0.51, "screened hybrid": -0.54, "r²SCAN+rVV10": -0.51, "rev-vdW-DF2": -0.37}, {"member": "K_ad", "note": "No such level was found in or near the gap."}, {"member": "Ti_ad", "note": "HSE06's gap is 2.05 eV.", "HSE06": 0.91, "screened hybrid": 0.88, "r²SCAN+rVV10": 0.77, "rev-vdW-DF2": 0.51}, {"member": "Cr_ad", "note": "HSE06's gap is 2.05 eV. The defect overlaps its images, so this value depends on the cell's size. In r²SCAN+rVV10 it moves by +0.16 eV from Γ to the zone's boundary.", "HSE06": 1.02, "screened hybrid": 0.97, "r²SCAN+rVV10": 0.83, "rev-vdW-DF2": 0.61}, {"member": "Co_ad", "note": "No such level was found in or near the gap."}, {"member": "Ni_ad", "note": "HSE06's gap is 2.05 eV. The defect overlaps its images, so this value depends on the cell's size.", "HSE06": 1.09, "screened hybrid": 1.08}, {"member": "Cu_ad", "note": "No such level was found in or near the gap."}, {"member": "Se_ad", "note": "HSE06's gap is 2.05 eV. In HSE06 the neutral adatom has moved one of the sheet's atoms 1.3 Å off its site, so this isn't a plain adatom's value. At the charge -1, r²SCAN+rVV10 has another shape or spin than HSE06, and rev-vdW-DF2 starts from that. At the charge -1 the carrier is lower when spread over the cell in r²SCAN+rVV10, where a higher state that holds it is counted. In HSE06 the charge -1 is never the lowest (negative U).", "HSE06": 1.08, "screened hybrid": 1.04, "r²SCAN+rVV10": 1.25, "rev-vdW-DF2": 1.08}, {"member": "Zr_ad", "note": "HSE06's gap is 2.05 eV.", "HSE06": 0.71, "screened hybrid": 0.71, "r²SCAN+rVV10": 0.64, "rev-vdW-DF2": 0.47}, {"member": "Mo_ad", "note": "HSE06's gap is 2.05 eV.", "HSE06": 0.92, "screened hybrid": 0.87, "r²SCAN+rVV10": 0.83, "rev-vdW-DF2": 0.74}, {"member": "Pd_ad", "note": "No such level was found in or near the gap."}, {"member": "Ag_ad", "note": "No such level was found in or near the gap."}, {"member": "In_ad", "note": "HSE06's gap is 2.05 eV. A carrier spreads over the cell at one of the two charges, so this value depends on the cell's size.", "HSE06": 1.13, "screened hybrid": 1.11}, {"member": "Sn_ad", "note": "HSE06's gap is 2.05 eV. The defect overlaps its images, so this value depends on the cell's size.", "HSE06": 1.08, "screened hybrid": 1.06}, {"member": "Sb_ad", "note": "HSE06's gap is 2.05 eV.", "HSE06": 0.86, "screened hybrid": 0.87, "r²SCAN+rVV10": 0.82, "rev-vdW-DF2": 0.6}, {"member": "Hf_ad", "note": "HSE06's gap is 2.05 eV.", "HSE06": 0.76, "screened hybrid": 0.76, "r²SCAN+rVV10": 0.68, "rev-vdW-DF2": 0.51}, {"member": "Pt_ad", "note": "HSE06's gap is 2.05 eV.", "HSE06": 1.1, "screened hybrid": 1.08}, {"member": "Au_ad", "note": "HSE06's gap is 2.05 eV. A carrier spreads over the cell at one of the two charges, so this value depends on the cell's size. In r²SCAN+rVV10 it moves by +0.06 eV from Γ to the zone's boundary.", "HSE06": 1.08, "screened hybrid": 1.02, "r²SCAN+rVV10": 0.91}, {"member": "Bi_ad", "note": "HSE06's gap is 2.05 eV.", "HSE06": 1.0, "screened hybrid": 1.02, "r²SCAN+rVV10": 0.95, "rev-vdW-DF2": 0.72}], "agreement": {"margin": 0.1, "all methods": {"on_each_member's_sign": {"agree": 21, "disagree": 0}, "on_each_pair's_order": {"agree": 118, "disagree": 1, "too_close_to_tell": 91}}, "screened hybrid against HSE06": {"on_each_member's_sign": {"agree": 21, "disagree": 0}, "on_each_pair's_order": {"agree": 124, "disagree": 0, "too_close_to_tell": 86}, "mean_difference": -0.0324, "mean_absolute_difference_as_percent_of_the_mean_size": 3.7, "mean_absolute_difference_in_changes_between_members_as_percent_of_their_mean_size": 8.7}, "r²SCAN+rVV10 against HSE06": {"on_each_member's_sign": {"agree": 14, "disagree": 0}, "on_each_pair's_order": {"agree": 65, "disagree": 1, "too_close_to_tell": 25}, "mean_difference": -0.05, "mean_absolute_difference_as_percent_of_the_mean_size": 12.3, "mean_absolute_difference_in_changes_between_members_as_percent_of_their_mean_size": 23.6}, "rev-vdW-DF2 against HSE06": {"on_each_member's_sign": {"agree": 12, "disagree": 0}, "on_each_pair's_order": {"agree": 48, "disagree": 0, "too_close_to_tell": 18}, "mean_difference": -0.143, "mean_absolute_difference_as_percent_of_the_mean_size": 27.7, "mean_absolute_difference_in_changes_between_members_as_percent_of_their_mean_size": 42.2}}}]}